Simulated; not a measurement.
{"material": "amorphous SiO₂/largely crystalline HfO₂ with an oxide layer of 50% Ge and 50% Lu", "family": "dipole layers between amorphous silica and largely crystalline hafnia", "design": {"dopant": "Ge", "codopant": "Lu", "share": 50}, "added_cations_1e14_per_cm2": {"Ge": 3.63, "Lu": 3.63}, "method": "Learned potentials made this structure. NEP89 quenched the two films, and PET-MAD relaxed them, and then, with every mass set to 25 u, melted the middle of the stack at 5000 K, held it at 3200 K for 4.5 ps, cooled it to 1400 K in 9 ps and then to 100 K, and relaxed it. r²SCAN at 500 eV (PAW, Γ point, dipole correction) then relaxed it for up to 12 steps, towards 0.12 eV/Å. Atoms tagged 0 stayed where the potentials put them, and those tagged 2 moved as one body. The undoped stacks' and crystalline oxides' values were calculated beforehand in the DFT code, with the same PAW files. A threshold shift is the vacuum step of a blank, which is the same stack with a layer of HfO₂, less this stack's.", "check_against_measurements": "This method missed its check: for six elements, differences between mean shifts were 0.32 V off, where 0.25 was allowed and predicting no change gives 0.44. That supports a large change's direction, and not its size. The other quantities are unchecked. No measured shift was compared for Ge. No measured shift was compared for Lu.", "limits": "There is no silicon channel, gate metal or fixed charge, and the layer was put at the interface by hand. The potentials have no explicit long-range electrostatics. PET-MAD's energies favour large dipoles more than r²SCAN's do, so it probably exaggerates differences between layers. The slab's free faces can set its gap. The melt's height is fixed by an assumed volume for each oxide, which the added thickness mostly repeats.", "note": "This is one small glass. Its step scatters from glass to glass by 0.6 to 1.2 V, depending on the layer, so only the mean of many is a prediction. A state's shares are as the DFT code divides it among the atoms, and another division would give other shares.", "zero_of_the_shifts": "The blank only adds HfO₂ to HfO₂, which should shift nothing, yet its vacuum step lies 0.26 ± 0.05 V from that of the stack with no layer, for an unknown cause. So the zero of these shifts is unsure by about that much, and those from the blank were mostly more negative than the measured ones. This layer's mean shift is negative from the blank and positive from the stack with no layer, so the calculation doesn't show which way it moves a threshold.", "threshold_shift_of_all_cells_V": {"mean": -0.124, "standard_error": 0.075, "cells": 124, "mean_from_the_stack_with_no_layer": 0.142}, "r2SCAN": {"vacuum_step_hafnia_less_silica_eV": -2.535, "slab_gap_eV": 3.687, "highest_filled_state_shares": {"O": 0.95, "Si": 0.03, "Hf": 0.0, "Ge": 0.0, "Lu": 0.02}, "lowest_empty_state_shares": {"O": 0.41, "Si": 0.0, "Hf": 0.58, "Ge": 0.0, "Lu": 0.0}, "threshold_shift_V": 0.149, "largest_force_left_eV_per_angstrom": 0.101, "dopants": {"Ge": {"effective_coordination_number": 4.6, "oxygen_bond_angstrom": 1.816, "share_of_its_oxygens_on_Si": 0.18, "share_of_its_oxygens_on_Hf": 0.76}, "Lu": {"effective_coordination_number": 5.03, "oxygen_bond_angstrom": 2.203, "share_of_its_oxygens_on_Si": 0.5, "share_of_its_oxygens_on_Hf": 0.6}}, "Si_O_Si_bridges": 42, "oxygens_on_one_Si": 12, "O_O_bonds": 0}, "structure_from_the_learned_potentials": {"cell_angstrom": [10.5, 10.5, 29.0], "elements": "O Si Si Si O O O Si O O O Si Si O Si O Si Si Si O Si O O Si O O O Si Si O O O O O Si O O Si O O Si O O O O Si O O Si O O O O Si O Si O O O Si Si O O Si O O O O O O O O Hf O O Hf O O O O Hf O O Hf Hf O Hf O O O Hf O Hf O O O O O Hf O Hf O O O Hf O O Hf O O Hf Hf O O Hf O O O O Hf Hf O O O O Hf O Hf O O Hf O O O Hf O O O Hf O Hf O O Hf O Ge O O Lu O O O O Lu Ge O O O O Ge O O Lu O Ge Lu", "tags": "1110001111100100011011100101100111000101100000110010101100000111001000012121221112122112221111122121211122121111212222112211112222121122222211211111111111111111111111", "positions_angstrom": [[8.284, 1.817, 14.231], [3.887, 4.789, 11.249], [6.376, 7.412, 9.119], [1.159, 3.825, 5.932], [6.919, 7.622, 5.948], [6.469, 1.469, 6.17], [10.151, 4.346, 9.925], [9.143, 3.722, 11.058], [0.1, 0.653, 12.821], [0.309, 2.212, 14.81], [2.49, 9.982, 13.144], [8.874, 3.632, 6.258], [10.361, 4.846, 8.433], [8.113, 1.84, 16.833], [3.841, 4.795, 5.736], [1.033, 4.197, 7.519], [7.846, 0.888, 6.847], [8.176, 1.122, 9.952], [4.371, 9.635, 10.015], [4.77, 3.497, 5.337], [6.916, 5.852, 11.784], [7.298, 0.419, 11.142], [9.552, 7.12, 15.637], [8.081, 8.376, 6.832], [1.217, 0.791, 8.169], [8.113, 4.751, 11.77], [1.856, 8.238, 7.35], [7.228, 1.896, 15.469], [0.479, 10.466, 9.39], [8.982, 2.022, 6.551], [10.392, 9.069, 8.802], [5.324, 10.045, 12.87], [5.585, 8.632, 9.767], [9.424, 10.076, 14.79], [2.26, 1.358, 7.067], [3.602, 4.779, 7.335], [3.718, 9.927, 8.56], [9.779, 1.044, 14.222], [2.317, 4.683, 5.144], [9.736, 0.75, 10.015], [5.836, 0.754, 11.847], [7.567, 8.204, 8.391], [1.594, 2.268, 5.918], [10.159, 4.002, 5.306], [4.715, 6.122, 5.415], [6.066, 3.047, 6.22], [3.179, 3.66, 12.222], [4.803, 0.598, 10.57], [0.318, 7.854, 7.826], [0.245, 6.421, 8.599], [1.359, 10.161, 10.733], [8.157, 9.908, 6.291], [2.896, 2.88, 14.694], [4.162, 3.597, 8.278], [10.196, 3.16, 12.124], [3.932, 9.216, 12.809], [7.372, 3.883, 5.696], [3.384, 2.216, 7.879], [7.768, 0.681, 8.432], [3.17, 9.232, 7.183], [5.41, 7.195, 6.424], [4.126, 4.083, 9.807], [6.791, 6.366, 10.245], [1.041, 9.919, 12.334], [5.585, 6.609, 7.94], [2.811, 0.039, 6.29], [8.148, 2.705, 10.252], [9.612, 7.793, 6.705], [8.996, 4.578, 7.58], [4.389, 8.449, 6.492], [5.712, 3.369, 7.792], [3.616, 8.849, 11.237], [4.226, 0.013, 23.427], [9.608, 0.796, 19.159], [5.698, 0.014, 22.042], [4.117, 10.433, 19.642], [2.933, 8.771, 23.8], [8.218, 7.012, 21.848], [8.082, 7.082, 18.152], [4.35, 8.267, 19.661], [0.637, 9.892, 18.756], [8.221, 3.513, 21.849], [7.002, 8.504, 20.208], [4.226, 3.514, 23.43], [6.81, 5.266, 22.334], [1.655, 8.733, 20.19], [1.333, 3.323, 13.27], [5.693, 7.015, 22.04], [0.127, 1.763, 23.85], [0.126, 8.765, 23.853], [7.779, 3.695, 19.616], [1.914, 5.195, 20.249], [9.021, 7.072, 19.916], [4.27, 1.875, 20.026], [9.43, 3.311, 18.421], [2.972, 0.015, 21.842], [5.374, 8.762, 23.855], [7.225, 1.787, 20.176], [9.478, 3.513, 23.431], [5.397, 5.069, 12.048], [1.559, 5.268, 22.328], [1.079, 5.154, 13.638], [9.405, 5.057, 20.103], [1.78, 3.008, 18.925], [1.563, 1.766, 22.327], [0.442, 7.017, 22.037], [2.112, 7.138, 15.18], [6.813, 1.764, 22.335], [5.843, 10.394, 18.518], [7.994, 9.743, 17.639], [5.801, 6.879, 19.227], [7.798, 10.336, 19.637], [5.698, 3.515, 22.043], [4.667, 5.236, 15.311], [1.562, 8.766, 22.326], [0.447, 0.015, 22.037], [0.124, 5.265, 23.853], [5.371, 5.265, 23.856], [5.446, 6.292, 17.338], [3.538, 3.64, 19.62], [9.476, 7.014, 23.43], [8.224, 0.008, 21.85], [6.951, 5.511, 20.239], [2.756, 7.082, 17.576], [3.926, 3.671, 17.528], [0.471, 4.581, 18.94], [2.97, 3.516, 21.846], [9.48, 0.012, 23.429], [8.184, 5.266, 23.804], [8.187, 1.766, 23.805], [4.07, 7.185, 15.832], [2.93, 5.27, 23.799], [3.988, 7.884, 13.737], [7.358, 7.0, 12.816], [6.811, 8.764, 22.333], [2.966, 7.024, 21.844], [0.445, 3.516, 22.038], [2.934, 1.767, 23.799], [4.223, 7.016, 23.428], [5.374, 1.764, 23.856], [2.659, 7.058, 19.61], [0.422, 6.661, 18.786], [8.184, 8.764, 23.806], [0.866, 6.77, 16.634], [4.821, 8.88, 16.498], [5.399, 4.455, 16.823], [6.564, 3.981, 18.104], [5.752, 2.105, 12.656], [8.767, 8.194, 13.896], [9.551, 8.987, 19.862], [10.497, 8.706, 17.275], [0.911, 4.745, 16.939], [4.305, 5.61, 19.702], [1.974, 2.809, 16.55], [9.603, 1.742, 17.652], [0.628, 1.108, 17.184], [0.358, 8.449, 12.674], [2.98, 6.081, 11.326], [2.57, 0.009, 18.535], [6.312, 9.766, 16.724], [6.251, 3.232, 15.496], [7.339, 8.47, 15.707], [1.958, 6.905, 12.969], [6.228, 0.626, 15.63], [8.702, 8.214, 16.863], [4.74, 3.504, 13.799]]}, "structure_after_r2SCAN": {"cell_angstrom": [10.5, 10.5, 29.0], "elements": "O Si Si Si O O O Si O O O Si Si O Si O Si Si Si O Si O O Si O O O Si Si O O O O O Si O O Si O O Si O O O O Si O O Si O O O O Si O Si O O O Si Si O O Si O O O O O O O O Hf O O Hf O O O O Hf O O Hf Hf O Hf O O O Hf O Hf O O O O O Hf O Hf O O O Hf O O Hf O O Hf Hf O O Hf O O O O Hf Hf O O O O Hf O Hf O O Hf O O O Hf O O O Hf O Hf O O Hf O Ge O O Lu O O O O Lu Ge O O O O Ge O O Lu O Ge Lu", "tags": "1110001111100100011011100101100111000101100000110010101100000111001000012121221112122112221111122121211122121111212222112211112222121122222211211111111111111111111111", "positions_angstrom": [[8.351, 1.77, 14.025], [3.933, 4.809, 11.188], [6.397, 7.382, 9.104], [1.159, 3.825, 5.932], [6.919, 7.622, 5.948], [6.469, 1.469, 6.17], [10.158, 4.33, 9.924], [9.145, 3.684, 11.033], [0.32, 0.703, 12.778], [0.298, 2.24, 14.772], [2.593, 9.896, 13.131], [8.874, 3.632, 6.258], [10.361, 4.846, 8.433], [8.182, 1.67, 16.636], [3.841, 4.795, 5.736], [1.033, 4.197, 7.519], [7.846, 0.888, 6.847], [8.218, 1.097, 9.932], [4.408, 9.61, 9.976], [4.77, 3.497, 5.337], [6.946, 5.81, 11.717], [7.392, 0.333, 11.121], [9.696, 7.021, 15.342], [8.081, 8.376, 6.832], [1.217, 0.791, 8.169], [8.145, 4.721, 11.768], [1.856, 8.238, 7.35], [7.3, 1.788, 15.264], [0.507, 10.459, 9.374], [8.982, 2.022, 6.551], [10.392, 9.069, 8.802], [5.419, 9.952, 12.79], [5.607, 8.579, 9.788], [9.502, 10.064, 14.623], [2.26, 1.358, 7.067], [3.602, 4.779, 7.335], [3.718, 9.927, 8.56], [9.857, 1.044, 14.089], [2.317, 4.683, 5.144], [9.78, 0.748, 10.022], [5.924, 0.67, 11.788], [7.567, 8.204, 8.391], [1.594, 2.268, 5.918], [10.159, 4.002, 5.306], [4.715, 6.122, 5.415], [6.066, 3.047, 6.22], [3.17, 3.703, 12.137], [4.884, 0.559, 10.524], [0.318, 7.854, 7.826], [0.245, 6.421, 8.599], [1.455, 10.183, 10.674], [8.157, 9.908, 6.291], [2.917, 2.75, 14.5], [4.162, 3.597, 8.278], [10.19, 3.08, 12.082], [4.025, 9.14, 12.735], [7.372, 3.883, 5.696], [3.384, 2.216, 7.879], [7.768, 0.681, 8.432], [3.17, 9.232, 7.183], [5.41, 7.195, 6.424], [4.169, 4.049, 9.796], [6.841, 6.292, 10.174], [1.175, 9.925, 12.268], [5.585, 6.609, 7.94], [2.811, 0.039, 6.29], [8.144, 2.676, 10.239], [9.612, 7.793, 6.705], [8.996, 4.578, 7.58], [4.389, 8.449, 6.492], [5.712, 3.369, 7.792], [3.622, 8.834, 11.179], [4.412, -0.148, 23.142], [9.744, 0.644, 18.879], [5.884, -0.147, 21.758], [4.267, 10.271, 19.362], [3.119, 8.61, 23.515], [8.404, 6.852, 21.563], [8.25, 6.925, 17.871], [4.524, 8.116, 19.382], [0.782, 9.742, 18.479], [8.408, 3.352, 21.564], [7.181, 8.34, 19.935], [4.412, 3.353, 23.145], [6.996, 5.106, 22.049], [1.838, 8.577, 19.912], [1.34, 3.33, 13.177], [5.879, 6.854, 21.755], [0.313, 1.602, 23.566], [0.312, 8.604, 23.568], [7.958, 3.534, 19.33], [2.09, 5.046, 19.972], [9.201, 6.91, 19.625], [4.425, 1.712, 19.765], [9.598, 3.15, 18.118], [3.159, -0.146, 21.557], [5.56, 8.602, 23.57], [7.398, 1.64, 19.915], [9.664, 3.352, 23.146], [5.436, 5.03, 11.991], [1.746, 5.107, 22.043], [1.069, 5.172, 13.46], [9.576, 4.885, 19.846], [1.928, 2.826, 18.725], [1.749, 1.605, 22.042], [0.628, 6.856, 21.752], [2.235, 7.045, 14.962], [6.999, 1.603, 22.05], [6.012, 10.274, 18.273], [8.147, 9.584, 17.389], [5.983, 6.726, 18.969], [7.955, 10.189, 19.365], [5.884, 3.354, 21.758], [4.723, 5.108, 15.113], [1.748, 8.605, 22.041], [0.633, -0.146, 21.752], [0.311, 5.104, 23.568], [5.557, 5.104, 23.571], [5.627, 6.137, 17.088], [3.708, 3.482, 19.358], [9.662, 6.854, 23.145], [8.41, -0.153, 21.565], [7.149, 5.368, 19.964], [2.888, 6.917, 17.323], [4.062, 3.516, 17.294], [0.631, 4.416, 18.68], [3.157, 3.355, 21.561], [9.667, -0.149, 23.144], [8.37, 5.106, 23.519], [8.373, 1.605, 23.52], [4.195, 7.062, 15.617], [3.117, 5.109, 23.514], [4.126, 7.776, 13.59], [7.366, 7.001, 12.699], [6.998, 8.603, 22.048], [3.152, 6.863, 21.559], [0.632, 3.356, 21.753], [3.12, 1.606, 23.514], [4.409, 6.855, 23.143], [5.561, 1.603, 23.571], [2.843, 6.906, 19.33], [0.558, 6.486, 18.517], [8.37, 8.603, 23.521], [0.981, 6.596, 16.365], [4.972, 8.73, 16.321], [5.531, 4.321, 16.601], [6.679, 3.811, 17.892], [5.848, 2.018, 12.596], [8.849, 8.192, 13.662], [9.726, 8.829, 19.6], [10.652, 8.54, 17.027], [1.089, 4.578, 16.692], [4.486, 5.458, 19.444], [2.096, 2.593, 16.37], [9.727, 1.571, 17.353], [0.756, 0.888, 16.94], [0.419, 8.482, 12.54], [3.072, 6.125, 11.186], [2.734, -0.128, 18.255], [6.457, 9.636, 16.486], [6.336, 3.13, 15.317], [7.462, 8.358, 15.461], [1.996, 6.91, 12.798], [6.311, 0.507, 15.405], [8.849, 8.077, 16.598], [4.761, 3.417, 13.651]]}, "run_times": ["melt and quench of 2 cells with the learned potential PET-MAD, 64 runs (166 atoms): 2,081 to 5,269 s each on 4 vCPUs (AMD EPYC, Intel Xeon).", "r²SCAN relaxation, 128 runs (166 atoms): 111 to 739 s each on 16 vCPUs (AMD EPYC, Intel Xeon).", "HSE06 single point, 4 runs (166 atoms): 415 to 2,049 s each on 16 vCPUs (AMD EPYC, Intel Xeon)."]}